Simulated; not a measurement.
{"formula": "Ir3Te4Se2", "space_group": "C2/m", "property": "orbital make-up of the electronic states", "method": {"name": "r²SCAN, with Löwdin's projections of the states", "program": "our DFT code", "known_error": "In our tests on 61 crystals, our DFT code and VASP agreed within 0.05 eV on a centre and 1 point on a share nine times in ten, but another choice of orbitals often changes a share by 10 to 60% of itself, and typically moves a centre by 0.1 eV, or by 0.3 for an early metal's d and 0.7 for a metal's p."}, "notes": ["Our DFT code projects the states on free atoms' orbitals, made orthogonal by Löwdin's method, and our own script averages over energy, so counts and shares are approximate.", "A shell's centre is the mean energy of the middle 80% of its filled states, over all its element's atoms, and its marks are the means around their 10% and 90% points. Its count includes its share of the bonds, so a formally empty shell has one too.", "Energies are from the Fermi level, and states are counted down to −12 eV, or −17 for Te 5s, Te 5p and Se 4p. A shell may have gaps between its marks, so its centre is a mean and needn't be a level. Weight in a distant band can pull a mark far out, and the centre too.", "Densities of states are of both spins, and are converged to about 5%, except beside narrow peaks and in dips. Those at the Fermi level are averaged over about 0.1 eV, so beside a steep edge they take in its tail.", "The rest of the states lies in shells that aren't named, such as most elements' outer s, or in no orbital, as between the atoms. Most metals' empty p shells aren't projected on, so their neighbours' counts and shares take in part of that weight.", "These states are calculated without spin–orbit coupling, which would split Ir 5d, Se 4p and Te 5p."], "structure": {"cell": {"a": 19.572, "b": 3.942, "c": 5.279, "beta": 92.43}, "sites": [["Ir", "2a", 0, 0, 0], ["Ir", "4i", 0.341, 0, 0.5138], ["Te", "4i", 0.2201, 0, 0.7408], ["Te", "4i", 0.4547, 0, 0.2789], ["Se", "4i", 0.1191, 0, 0.2138]], "relaxed_in": "r²SCAN", "starting_structure": "a calculated one, made by putting other elements into a structure from the Materials Project or the Crystallography Open Database and relaxing it with the learned potential PET-OMat"}, "values": {"filled_shells": {"Ir 5d": {"electrons_per_atom": 7.9, "centre_eV": -3.31, "lower_mark_eV": -5.8, "upper_mark_eV": -1.5}, "Te 5s": {"electrons_per_atom": 1.8, "centre_eV": -12.35, "lower_mark_eV": -13.8, "upper_mark_eV": -7.7}, "Te 5p": {"electrons_per_atom": 3.9, "centre_eV": -4.33, "lower_mark_eV": -7.0, "upper_mark_eV": -1.4}, "Se 4p": {"electrons_per_atom": 4.4, "centre_eV": -3.98, "lower_mark_eV": -6.6, "upper_mark_eV": -1.1}}, "states_at_the_fermi_level_per_eV_per_atom": 0.17, "mean_states_per_eV_per_atom_in_ranges_from_the_fermi_level": {"−1.5 to 0 eV": 0.43, "−0.3 to 0 eV": 0.15, "0 to 0.3 eV": 0.21, "0 to 1.5 eV": 0.42}, "shares_at_the_fermi_level_percent": {"Ir 5d": 36, "Te 5p": 26, "Se 4p": 26, "Te 5s": 6, "the rest": 6}, "states_at_the_fermi_level_per_eV_per_atom_of_its_element": {"Ir 5d": 0.19, "Te 5s": 0.022, "Te 5p": 0.1, "Se 4p": 0.2}}, "ground_state": {"method": "r²SCAN", "program": "our DFT code", "energy_above_hull_meV_per_atom": 0, "magnetic_order": "none"}, "notes_on_the_results": {"notes": ["Within 1.5 eV of the Fermi level the density of states, per eV and atom and averaged over about 0.1 eV, is highest (0.80) at −0.95 eV. Within 1.5 eV of the Fermi level it is lowest (0.14) at −0.15 eV."]}, "run_times": {"this_property": ["Our DFT code, r²SCAN single point with density of states (9 atoms, 567 k-points, 3,757-point k-mesh for the density of states): 70 s on 16 vCPUs (AMD EPYC)."]}}